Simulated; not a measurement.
{"formula": "Pb2CdUO6", "space_group": "P2_1/c", "property": "infrared spectrum", "method": {"name": "r²SCAN, from the harmonic vibrations at Γ and the Born charges", "program": "dft", "known_error": "In our tests of r²SCAN on 200 measured infrared and Raman lines of 41 crystals, half of the frequencies were within 1.6% and nine in ten within 7%, soft ones worst, but no intensity was compared with a measurement."}, "notes": ["By symmetry, the optical modes are 12Ag + 12Bg, seen in Raman spectra alone; and 17Au + 16Bu, seen in infrared spectra alone.", "Only a few kinds of bond are examined in naming a mode's motion, so it may also stretch others.", "The lines are at their harmonic, transverse frequencies. Stability away from Γ wasn't calculated. Intensities are areas, averaged over directions and for a mole of the formula as it's written. A relative one has the largest as 100, and is null where symmetry forbids the line. Brackets give the direction of the field that is absorbed. Only the main shares of the kinetic energy are given.", "In our test on UO₂F₂, two programs' U–O stretches differed by 5 to 7%.", "The values leave out spin–orbit coupling.", "The remaining notes are on the crystal's structure and ground state.", "Where empty 5f levels set the gap, that in r²SCAN can be far narrower than a hybrid functional's, and we haven't tested it against measurement.", "With spin–orbit coupling a gap in r²SCAN is usually too narrow, so it needn't be nearer the real one than the gap without."], "caution": "Some of these results are doubtful; see the notes after them.", "structure": {"cell": {"a": 5.884, "b": 6.1, "c": 10.408, "beta": 124.46}, "sites": [["Pb", "4e", 0.2453, 0.0462, 0.7341], ["Cd", "2a", 0, 0, 0], ["U", "2d", 0.5, 0, 0.5], ["O", "4e", 0.1672, 0.1742, 0.4751], ["O", "4e", 0.2774, 0.7255, 0.4518], ["O", "4e", 0.3497, 0.0415, 0.2577]], "relaxed_in": "r²SCAN", "starting_structure": "a calculated one from the Materials Project"}, "values": {"infrared_active_lines": 33, "strongest_line_cm-1": 468, "its_intensity_km_per_mol": 1227, "total_intensity_km_per_mol": 9052, "highest_polar_longitudinal_frequency_cm-1": 645, "lines": [{"frequency_cm-1": 44, "symmetry": "Ag", "relative_intensity": null, "raman_active": true, "kinetic_energy": "Pb 94%"}, {"frequency_cm-1": 48, "symmetry": "Au (∥ b)", "relative_intensity": 2, "raman_active": false, "kinetic_energy": "Pb 92%"}, {"frequency_cm-1": 51, "symmetry": "Bg", "relative_intensity": null, "raman_active": true, "kinetic_energy": "Pb 95%"}, {"frequency_cm-1": 52, "symmetry": "Au (∥ b)", "relative_intensity": 0, "raman_active": false, "kinetic_energy": "Pb 62%, U 30%"}, {"frequency_cm-1": 53, "symmetry": "Ag", "relative_intensity": null, "raman_active": true, "kinetic_energy": "Pb 94%"}, {"frequency_cm-1": 56, "symmetry": "Bu (⊥ b)", "relative_intensity": 14, "raman_active": false, "kinetic_energy": "Pb 64%, U 20%"}, {"frequency_cm-1": 62, "symmetry": "Bu (⊥ b)", "relative_intensity": 23, "raman_active": false, "kinetic_energy": "Pb 67%, O 17%"}, {"frequency_cm-1": 69, "symmetry": "Ag", "relative_intensity": null, "raman_active": true, "kinetic_energy": "Pb 94%"}, {"frequency_cm-1": 72, "symmetry": "Bg", "relative_intensity": null, "raman_active": true, "kinetic_energy": "Pb 98%"}, {"frequency_cm-1": 76, "symmetry": "Bu (⊥ b)", "relative_intensity": 4, "raman_active": false, "kinetic_energy": "U 51%, Cd 20%", "motion": "shifts UO₆ groups"}, {"frequency_cm-1": 77, "symmetry": "Au (∥ b)", "relative_intensity": 0, "raman_active": false, "kinetic_energy": "Cd 59%, U 22%"}, {"frequency_cm-1": 80, "symmetry": "Au (∥ b)", "relative_intensity": 17, "raman_active": false, "kinetic_energy": "Pb 52%, U 28%"}, {"frequency_cm-1": 90, "symmetry": "Bu (⊥ b)", "relative_intensity": 8, "raman_active": false, "kinetic_energy": "Cd 40%, Pb 36%, U 15%"}, {"frequency_cm-1": 92, "symmetry": "Bg", "relative_intensity": null, "raman_active": true, "kinetic_energy": "Pb 93%"}, {"frequency_cm-1": 100, "symmetry": "Au (∥ b)", "relative_intensity": 3, "raman_active": false, "kinetic_energy": "U 44%, Cd 43%"}, {"frequency_cm-1": 123, "symmetry": "Bu (⊥ b)", "relative_intensity": 29, "raman_active": false, "kinetic_energy": "Cd 48%, U 27%, O 20%"}, {"frequency_cm-1": 133, "symmetry": "Au (∥ b)", "relative_intensity": 0, "raman_active": false, "kinetic_energy": "Cd 51%, U 22%, O 18%"}, {"frequency_cm-1": 134, "symmetry": "Bu (⊥ b)", "relative_intensity": 12, "raman_active": false, "kinetic_energy": "Cd 58%, O 26%"}, {"frequency_cm-1": 140, "symmetry": "Au (∥ b)", "relative_intensity": 12, "raman_active": false, "kinetic_energy": "Cd 57%, U 26%"}, {"frequency_cm-1": 145, "symmetry": "Bg", "relative_intensity": null, "raman_active": true, "kinetic_energy": "O 96%", "motion": "turns UO₆ groups"}, {"frequency_cm-1": 152, "symmetry": "Bu (⊥ b)", "relative_intensity": 30, "raman_active": false, "kinetic_energy": "Cd 64%, O 30%"}, {"frequency_cm-1": 157, "symmetry": "Bg", "relative_intensity": null, "raman_active": true, "kinetic_energy": "O 98%", "motion": "turns UO₆ groups"}, {"frequency_cm-1": 159, "symmetry": "Ag", "relative_intensity": null, "raman_active": true, "kinetic_energy": "O 95%", "motion": "turns UO₆ groups"}, {"frequency_cm-1": 165, "symmetry": "Au (∥ b)", "relative_intensity": 2, "raman_active": false, "kinetic_energy": "Cd 56%, U 18%"}, {"frequency_cm-1": 191, "symmetry": "Bu (⊥ b)", "relative_intensity": 6, "raman_active": false, "kinetic_energy": "O 63%, Cd 22%", "motion": "bends UO₆ groups"}, {"frequency_cm-1": 197, "symmetry": "Ag", "relative_intensity": null, "raman_active": true, "kinetic_energy": "O 92%", "motion": "turns UO₆ groups"}, {"frequency_cm-1": 202, "symmetry": "Au (∥ b)", "relative_intensity": 0, "raman_active": false, "kinetic_energy": "O 94%", "motion": "bends UO₆ groups"}, {"frequency_cm-1": 214, "symmetry": "Ag", "relative_intensity": null, "raman_active": true, "kinetic_energy": "O 100%", "motion": "turns UO₆ groups"}, {"frequency_cm-1": 220, "symmetry": "Bu (⊥ b)", "relative_intensity": 26, "raman_active": false, "kinetic_energy": "O 66%, U 30%", "motion": "bends UO₆ groups"}, {"frequency_cm-1": 222, "symmetry": "Bg", "relative_intensity": null, "raman_active": true, "kinetic_energy": "O 97%", "motion": "turns UO₆ groups"}, {"frequency_cm-1": 233, "symmetry": "Au (∥ b)", "relative_intensity": 2, "raman_active": false, "kinetic_energy": "O 93%", "motion": "bends UO₆ groups"}, {"frequency_cm-1": 233, "symmetry": "Bu (⊥ b)", "relative_intensity": 18, "raman_active": false, "kinetic_energy": "O 72%, U 21%", "motion": "bends UO₆ groups"}, {"frequency_cm-1": 239, "symmetry": "Au (∥ b)", "relative_intensity": 55, "raman_active": false, "kinetic_energy": "O 81%, U 18%", "motion": "bends UO₆ groups"}, {"frequency_cm-1": 245, "symmetry": "Ag", "relative_intensity": null, "raman_active": true, "kinetic_energy": "O 97%", "motion": "bends UO₆ groups"}, {"frequency_cm-1": 252, "symmetry": "Bg", "relative_intensity": null, "raman_active": true, "kinetic_energy": "O 99%", "motion": "bends UO₆ groups"}, {"frequency_cm-1": 258, "symmetry": "Au (∥ b)", "relative_intensity": 0, "raman_active": false, "kinetic_energy": "O 97%", "motion": "bends UO₆ groups"}, {"frequency_cm-1": 271, "symmetry": "Au (∥ b)", "relative_intensity": 1, "raman_active": false, "kinetic_energy": "O 76%, U 20%", "motion": "bends UO₆ groups"}, {"frequency_cm-1": 276, "symmetry": "Bu (⊥ b)", "relative_intensity": 27, "raman_active": false, "kinetic_energy": "O 85%", "motion": "bends UO₆ groups"}, {"frequency_cm-1": 281, "symmetry": "Bg", "relative_intensity": null, "raman_active": true, "kinetic_energy": "O 99%", "motion": "bends UO₆ groups"}, {"frequency_cm-1": 282, "symmetry": "Ag", "relative_intensity": null, "raman_active": true, "kinetic_energy": "O 99%", "motion": "bends UO₆ groups"}, {"frequency_cm-1": 287, "symmetry": "Bu (⊥ b)", "relative_intensity": 62, "raman_active": false, "kinetic_energy": "O 91%", "motion": "bends UO₆ groups"}, {"frequency_cm-1": 318, "symmetry": "Ag", "relative_intensity": null, "raman_active": true, "kinetic_energy": "O 100%", "motion": "bends UO₆ groups"}, {"frequency_cm-1": 341, "symmetry": "Ag", "relative_intensity": null, "raman_active": true, "kinetic_energy": "O 99%", "motion": "stretches U–O antisymmetrically"}, {"frequency_cm-1": 344, "symmetry": "Bu (⊥ b)", "relative_intensity": 13, "raman_active": false, "kinetic_energy": "O 98%", "motion": "bends UO₆ groups"}, {"frequency_cm-1": 345, "symmetry": "Au (∥ b)", "relative_intensity": 1, "raman_active": false, "kinetic_energy": "O 93%", "motion": "bends UO₆ groups"}, {"frequency_cm-1": 351, "symmetry": "Bg", "relative_intensity": null, "raman_active": true, "kinetic_energy": "O 100%", "motion": "stretches Cd–O"}, {"frequency_cm-1": 365, "symmetry": "Ag", "relative_intensity": null, "raman_active": true, "kinetic_energy": "O 99%", "motion": "stretches U–O antisymmetrically"}, {"frequency_cm-1": 401, "symmetry": "Bg", "relative_intensity": null, "raman_active": true, "kinetic_energy": "O 100%", "motion": "stretches Pb–O"}, {"frequency_cm-1": 468, "symmetry": "Bu (⊥ b)", "relative_intensity": 100, "raman_active": false, "kinetic_energy": "O 94%", "motion": "stretches U–O antisymmetrically"}, {"frequency_cm-1": 481, "symmetry": "Au (∥ b)", "relative_intensity": 39, "raman_active": false, "kinetic_energy": "O 91%", "motion": "stretches U–O antisymmetrically"}, {"frequency_cm-1": 489, "symmetry": "Bu (⊥ b)", "relative_intensity": 78, "raman_active": false, "kinetic_energy": "O 93%", "motion": "stretches U–O antisymmetrically"}, {"frequency_cm-1": 493, "symmetry": "Au (∥ b)", "relative_intensity": 1, "raman_active": false, "kinetic_energy": "O 93%", "motion": "stretches U–O antisymmetrically"}, {"frequency_cm-1": 525, "symmetry": "Bg", "relative_intensity": null, "raman_active": true, "kinetic_energy": "O 99%", "motion": "stretches U–O antisymmetrically"}, {"frequency_cm-1": 537, "symmetry": "Bu (⊥ b)", "relative_intensity": 51, "raman_active": false, "kinetic_energy": "O 88%", "motion": "stretches U–O antisymmetrically"}, {"frequency_cm-1": 553, "symmetry": "Au (∥ b)", "relative_intensity": 98, "raman_active": false, "kinetic_energy": "O 89%", "motion": "stretches U–O antisymmetrically"}, {"frequency_cm-1": 684, "symmetry": "Bg", "relative_intensity": null, "raman_active": true, "kinetic_energy": "O 100%", "motion": "stretches U–O symmetrically"}, {"frequency_cm-1": 695, "symmetry": "Ag", "relative_intensity": null, "raman_active": true, "kinetic_energy": "O 100%", "motion": "stretches U–O symmetrically"}]}, "ground_state": {"method": "r²SCAN", "program": "dft", "energy_above_hull_meV_per_atom": 20, "magnetic_order": "none"}, "notes_on_the_results": {"notes": ["The second strongest line, at 553 cm⁻¹, is 98% as strong as the strongest, so a small error could make them change places.", "The Born charges, as means over directions and each element's atoms, are 3.38 for Pb, 2.93 for Cd, 5.62 for U and −2.55 for O. A line's dipole needn't follow from the mean Born charges, since their principal values run from −4.02 to −1.51 for O."]}, "run_times": {"this_property": ["r²SCAN DFPT Γ-point phonons, permittivity and Born charges with their ground state (20 atoms, 60 k-points, 144-point k-mesh for the field's response in a reduced basis): 36 min on 16 vCPUs (Intel Xeon)."]}}